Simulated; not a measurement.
{"molecule": "Hf(NEt2)4", "what": "The cross section and rate for the ionisation of tetrakis(diethylamido)hafnium by electrons, with its polarisability, in the gas", "formula": "C16H40HfN4", "ligands": {"NEt2": "diethylamido"}, "about": "Each species is calculated as one molecule in vacuum, in its lowest form found. Molecules are chosen to fill series, and some have never been made.", "series": ["The ions of M(NEt2)4, in the gas", "The ions of HfX4, in the gas", "The ions of HfCl₄₋ₙ(NEt2)ₙ, in the gas", "The ions of Hf(NEt2)ₙ, in the gas"], "method": {"structure": "The lowest form found of the neutral, a singlet, from starts that the learned potential OrbMol-v2 proposed. It was relaxed in ωB97X-D3(BJ), in PySCF.", "cross_section": "The binary-encounter-Bethe (BEB) model of Kim and Rudd (Phys. Rev. A 50, 3954), a formula with no fitted constant, on the binding and kinetic energies of Hartree–Fock orbitals from PySCF 2.15.1. Those are in def2-TZVP. The level with the largest share (69%) of the orbital that ωB97X-D3(BJ)'s ion lacks is moved to ωB97M-V's vertical ionisation energy, as is any that lies above that, and the others keep Hartree–Fock's energies, which are often too deep. The rates depend strongly on those levels, so they're rougher than the peak. It's the total over all the ions that a collision gives, but leaves out excitation followed by autoionisation. Orbitals of like energies are listed together. Atoms beyond Ne have that basis uncontracted, and SBKJC core potentials, after Huo and Kim (Chem. Phys. Lett. 319, 576). Ionisation from those cores is left out.", "dipole_and_polarisability": "ωB97M-V without its VV10 term, in PySCF, with all electrons in x2c-TZVPPall and diffuse functions. The polarisability is the electronic part alone, from the dipole in small static fields."}, "checks_against_measurements": ["On 1 measured peak cross section of a transition metal's compound, BEB on Hartree–Fock's levels is off by 0.30 Å² (2.0%), but that is too few to judge. BEB on G₀W₀'s levels is off by 9.7%.", "The rates, and the cross sections away from the peak, aren't checked.", "On 16 measured polarisabilities (of hydrides, halides, three metallocenes and OsO4), ωB97M-V is off by a mean of 0.31 Å³ (3.6%), which passes the limit of 6% that was set beforehand, as do its trends. It had no case like this one, so this counts as unchecked."], "vertical_ionisation_energy_eV": {"ωB97M-V": 7.21, "PBE0-D3(BJ)": 6.73, "r²SCAN-D4": 6.41, "B2GP-PLYP-D3(BJ)": 7.15}, "Hartree–Fock_orbitals_[binding_eV,kinetic_eV,electrons]": [[8.6, 42.9, 2, "moved to the ionisation energy"], [8.7, 43.0, 2], [9.3, 41.1, 2], [9.5, 39.7, 2], [11.5, 40.5, 4], [11.8, 39.8, 4], [12.7, 33.8, 6], [13.0, 32.5, 4], [13.4, 32.6, 6], [13.7, 29.7, 8], [14.0, 29.8, 4], [14.4, 30.4, 8], [15.0, 32.4, 4], [15.1, 29.9, 6], [15.5, 28.4, 6], [16.6, 27.9, 6], [17.0, 28.1, 6], [17.3, 26.4, 4], [17.7, 24.8, 4], [20.9, 36.8, 8], [22.9, 35.4, 6], [23.2, 34.6, 2], [25.8, 39.0, 8], [27.7, 36.1, 8], [31.8, 45.2, 8], [44.0, 42.7, 6], [80.5, 33.1, 2], [305.5, 435.9, 32], [421.9, 601.9, 8]], "BEB_cross_section_Å²": {"8 eV": 0.185, "10 eV": 1.02, "12 eV": 2.4, "15 eV": 6.64, "20 eV": 18.4, "30 eV": 36.4, "50 eV": 51.8, "70 eV": 55.3, "100 eV": 54.2, "200 eV": 43.2, "500 eV": 25.4, "1000 eV": 15.4}, "its_peak": {"eV": 76, "Å²": 55.5}, "BEB_rate_coefficient_for_Maxwellian_electrons_m³_per_s": {"kT = 2 eV": {"value": 1.6e-15, "with_the_methods'_highest_and_lowest_ionisation_energies": [1.6e-15, 2.1e-15]}, "kT = 3 eV": {"value": 1.1e-14, "with_the_methods'_highest_and_lowest_ionisation_energies": [1.1e-14, 1.2e-14]}, "kT = 5 eV": {"value": 6.9e-14, "with_the_methods'_highest_and_lowest_ionisation_energies": [6.9e-14, 7.3e-14]}, "kT = 10 eV": {"value": 3.6e-13, "with_the_methods'_highest_and_lowest_ionisation_energies": [3.6e-13, 3.7e-13]}}, "in_ωB97M-V": {"dipole_moment_D": 0.57, "mean_polarisability_Å³": 40.8}, "atoms_in_ωB97X-D3(BJ)_Å": "Hf 0.000 0.000 0.000; C 3.550 0.403 2.137; C 2.845 1.190 1.029; N 2.011 0.370 0.172; C 2.724 -0.430 -0.821; C 3.278 0.366 -2.005; H 2.812 -0.096 2.785; H 4.210 -0.375 1.721; H 4.169 1.066 2.763; H 2.213 1.967 1.491; H 3.599 1.741 0.435; H 3.533 -1.018 -0.347; H 2.028 -1.193 -1.223; H 2.456 0.843 -2.559; H 3.972 1.153 -1.674; H 3.825 -0.292 -2.700; C 0.855 -3.992 -0.489; C 0.706 -3.016 0.681; N -0.284 -1.976 0.449; C -1.671 -2.396 0.613; C -2.126 -2.483 2.070; H 1.608 -4.767 -0.268; H 1.167 -3.458 -1.401; H -0.095 -4.503 -0.712; H 0.467 -3.584 1.601; H 1.679 -2.534 0.876; H -1.847 -3.363 0.103; H -2.324 -1.675 0.086; H -2.057 -1.492 2.544; H -1.498 -3.182 2.645; H -3.170 -2.832 2.142; C -0.152 2.493 3.066; C -0.530 1.100 2.557; N -1.201 1.083 1.265; C -2.507 1.705 1.262; C -3.308 1.360 0.012; H 0.425 3.041 2.305; H -1.050 3.087 3.296; H 0.452 2.430 3.985; H -1.143 0.585 3.325; H 0.399 0.491 2.483; H -2.428 2.809 1.343; H -3.077 1.378 2.157; H -3.472 0.274 -0.063; H -4.293 1.853 0.032; H -2.783 1.677 -0.901; C -0.008 2.618 -1.766; C -0.485 1.486 -2.674; N -0.592 0.223 -1.964; C -1.114 -0.859 -2.787; C -0.124 -1.390 -3.827; H -0.699 2.776 -0.922; H 0.061 3.565 -2.323; H 0.990 2.402 -1.352; H -1.472 1.759 -3.105; H 0.208 1.412 -3.536; H -2.041 -0.528 -3.300; H -1.407 -1.693 -2.128; H -0.565 -2.220 -4.404; H 0.788 -1.762 -3.335; H 0.175 -0.610 -4.544", "run_times": ["ωB97X-D3(BJ) relaxations of a neutral species, with its vibrations, and its single points in four functionals and with spin–orbit coupling, and its ions at that structure, its Hartree–Fock orbitals and its dipole in small fields, in PySCF (61 atoms): 10,140 s on 60 vCPUs (Intel Xeon).", "ωB97X-D3(BJ) single points of a neutral and its cation, with the neutral's Hartree–Fock orbitals, in PySCF (61 atoms): 318 s on 60 vCPUs (AMD EPYC)."]}